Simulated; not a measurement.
{"case": "In in place of Si at the interface of Ti₅Si₃(10-11) on Si(001)", "method": "The results below are calculated by density functional theory, and not measured. Each follows the name of its functional. The learned potential PET-MAD relaxed 272 starting structures. From its lowest and displacements of the best, r²SCAN in our DFT code (PAW, 500 eV, Gaussian smearing of 0.1 eV) relaxed 31 to 0.02 eV/Å on a shifted 3×3 k-mesh, and gave the listed sites' values on 6×6. The slab has a dipole correction. Its two ends are held, at the distance that PET-MAD's relaxation or else the clean cell gave, unless r²SCAN's stress across it was over 0.3 GPa and so reset that. HSE06, also in our DFT code, ran on the whole cell at r²SCAN's structures. Its value is its difference from r²SCAN on 4×4, added to r²SCAN's. Taking that on 3×3 instead moves the energies and shifts that are given by up to 0.02 eV. For 2 of HSE06's sites our DFT code warned that a state with a gap or unpaired electrons might lie lower, which wasn't pursued. Band edges are the bulk crystal's in the same functional, placed in the cell by the potential at its atoms. For the lower density, only each region's lowest site, and any undistorted rival of a distorted one, were relaxed again by r²SCAN in a wider cell, with spin where they had it and values on 3×3. The meshes leave a change of under about 0.03 eV between the densities unresolved. A site has spin only where a moment is given. Nothing has spin–orbit coupling.", "check_against_measurements": "This method failed its check against measurements: r²SCAN missed 14 segregation and partition energies at silicides and germanides by 0.46 eV (root mean square), against 0.28 eV for guessing zero, though nearly all of those rest on one study each and about half weren't at equilibrium. Its shifts at the lowest site missed 22 measured changes in the effective barrier, mostly at unknown densities of dopant, by 0.26 eV, against 0.29 eV for guessing no change, and had the right sign for only 11 of the 15 that were 0.1 eV or more. No measurement tested the segregation energy from the semiconductor's interior, which site is lowest, the barriers themselves, or any value in HSE06 or at the lower density.", "numerical_checks": "In 24 cases at contacts, r²SCAN single points in VASP came within 0.08 eV of our DFT code's for one segregation energy each and any shift, and a finer k-mesh moved those by up to 0.04 eV. A longer search found no lower site for that energy but for a form of Se in Si that only a dense sheet can take. A slab thinner by a fifth moved four dopants' energies at one contact by up to 0.07 eV from the semiconductor's interior and 0.13 eV from the metal's.", "limits": "This is one ordered interface at 0 K, with one dopant atom in each cell. It has no steps, dislocations, vacancies, clusters or second phases, which can dominate a real sample, and nothing tests whether so much of the dopant would dissolve.", "interface": "Calculated figures here are r²SCAN's, unless another method is named. Ti₅Si₃ (Mn₅Si₃ type, space group P6_3/mcm, with a = 7.45 and c = 5.11 Å before straining) is laid with its (10-11) face on Si(001), and its [1 0 −1 −2] direction along the semiconductor's [1 1 0]. The semiconductor has r²SCAN's own lattice, and the contact is strained to fit it, by −6.4% along that direction and +3.4% across it. That leaves it under a mean compression of 4.1 GPa, which a relaxed film lacks. That stress raises a dopant's energy inside the contact by about 0.13 eV for each 5 Å³ that it adds, and does the opposite for one that shrinks the crystal. This orientation was picked because it fits a small cell, and needn't be the one in which a real film grows. The Si ends in a plane of 4 Si. The next plane has 2 Si and 2 Ti, and the one over it 1 Si. At the interface, 3 Si and 1 Ti lie off the contact's own sites, and are counted with it. The bonds from the semiconductor to the contact, up to 1.2 times the sum of the covalent radii, are 17 Si–Ti of 2.58 to 3.21 Å and 6 Si–Si of 2.39 to 2.49 Å. The slab has 29 Å of the semiconductor under 17 Å of the contact. The contact's far face is held on the strained crystal's sites, and is bare. The clean slab is calculated without spin, though r²SCAN would give the contact moments of up to 0.5 μB an atom. Hydrogen closes every bond of the semiconductor's far face. The learned potential PET-MAD searched over where each crystal ends and how the two lie, with single atoms of Ti and Si added or removed, and r²SCAN relaxed 10 of its lowest structures. The lowest of those was taken. Short anneals with that potential then found no lower arrangement of the same atoms. The search may have missed a lower structure, and kept only abrupt ones, so any mixing or further reaction of the two crystals is left out. The structure wasn't compared with a measured one.", "definitions": "The segregation energy is that of the cell with In on the lowest site found at the interface, less that with it on the lowest found in one side's interior, both in place of Si. It is negative where the dopant prefers the interface, which reaches from about 3.8 Å under the boundary to 3.6 Å over it. The boundary is the height at which Si, below, meets Ti₅Si₃. The energies in sites count from that lowest site at the interface. Every cell is neutral and has one dopant, so in an interior too the dopants form a sheet. Its carriers can pass to the other side, 1 to 2 nm away, so that reference isn't a bulk crystal's at a set Fermi level. The shift is the doped cell's barrier for electrons less the clean cell's, from the electrostatic potential at the deep atoms of each side, so that it includes any band bending in the first 1 to 2 nm. The barrier for holes changes by as much the other way. A barrier lies between the Fermi level and a band edge of bulk Si, and is negative where the Fermi level is in that band. In was also tried in place of Ti or as an interstitial, with DFT only where the potential put that near the lowest. Sites that replace different atoms are compared at the chemical potentials that the crystals Si and Ti₅Si₃ set.", "warnings": ["Some of these results are doubtful; see the notes after them."], "dopant_density_in_1e14_per_cm2": 1.69, "segregation_energy_eV": {"from the interior of Si": {"r2SCAN": -1.38, "HSE06": -1.54}, "from the interior of Ti₅Si₃": {"r2SCAN": -2.37, "HSE06": -2.56}}, "electron_barrier_shift_eV": {"r2SCAN": 0.34, "HSE06": 0.41}, "lowest_site_at_the_interface": {"relaxed_in": "r2SCAN", "place": "the third atomic layer of Si", "sort": "in place of Si", "height_over_the_boundary_A": -3.0, "neighbours": "4 Si at 2.55 to 2.66 Å and 1 Ti at 3.15 Å", "replaces_atom": 79}, "partition_energy_eV": {"inside Ti₅Si₃ less inside Si": {"r2SCAN": 0.99, "HSE06": 1.02}}, "barriers_eV": {"r2SCAN": {"clean": {"for electrons": 0.11, "for holes": 0.67}, "doped": {"for electrons": 0.45, "for holes": 0.33}}, "HSE06": {"clean": {"for electrons": 0.19, "for holes": 0.96}, "doped": {"for electrons": 0.6, "for holes": 0.55}}}, "at_a_lower_density_in_r2SCAN": {"dopant_density_in_1e14_per_cm2": 0.56, "segregation_energy_eV": {"from the interior of Si": -1.37, "from the interior of Ti₅Si₃": -2.42}, "electron_barrier_shift_eV": 0.11, "neighbours_at_the_interface": "4 Si at 2.54 to 2.65 Å and 1 Ti at 3.13 Å"}, "over_all_sorts_of_site_in_r2SCAN": {"lowest_sort": {"at the interface": "in place of Si", "inside Si": "in place of Si", "inside Ti₅Si₃": "in place of Ti"}, "segregation_energy_eV": {"from the interior of Si": -1.38, "from the interior of Ti₅Si₃": -0.68}, "electron_barrier_shift_eV": 0.34}, "sites": [{"relaxed_in": "r2SCAN", "place": "the interior of Si", "sort": "in place of Si", "height_over_the_boundary_A": -15.4, "neighbours": "4 Si at 2.52 to 2.56 Å", "replaces_atom": 43, "counts_as_the_interface": false, "energy_eV": {"r2SCAN": 1.38, "HSE06": 1.54}, "raises_the_upper_ends_levels_against_the_lowers_by_eV": {"r2SCAN": -0.62}}, {"relaxed_in": "r2SCAN", "place": "the seventh atomic layer of Si", "sort": "in place of Si", "height_over_the_boundary_A": -8.6, "neighbours": "4 Si at 2.52 to 2.53 Å", "replaces_atom": 48, "counts_as_the_interface": false, "energy_eV": {"r2SCAN": 1.28}, "raises_the_upper_ends_levels_against_the_lowers_by_eV": {"r2SCAN": -0.65}}, {"relaxed_in": "r2SCAN", "place": "the third atomic layer of Si", "sort": "in place of Si", "height_over_the_boundary_A": -3.0, "neighbours": "4 Si at 2.55 to 2.66 Å and 1 Ti at 3.15 Å", "replaces_atom": 79, "counts_as_the_interface": true, "energy_eV": {"r2SCAN": 0.0, "HSE06": 0.0}, "electron_barrier_shift_eV": {"r2SCAN": 0.34, "HSE06": 0.41}}, {"relaxed_in": "r2SCAN", "place": "the second atomic layer of Si", "sort": "in place of Si", "height_over_the_boundary_A": -1.9, "neighbours": "4 Si at 2.49 to 2.72 Å and 2 Ti at 2.88 to 2.96 Å", "replaces_atom": 96, "counts_as_the_interface": true, "energy_eV": {"r2SCAN": 0.23}, "electron_barrier_shift_eV": {"r2SCAN": 0.12}}, {"relaxed_in": "r2SCAN", "place": "the second atomic layer of Si", "sort": "in place of Si", "height_over_the_boundary_A": -1.8, "neighbours": "4 Si at 2.48 to 2.68 Å and 2 Ti at 2.87 to 3.01 Å", "replaces_atom": 90, "counts_as_the_interface": true, "energy_eV": {"r2SCAN": 0.44}, "electron_barrier_shift_eV": {"r2SCAN": 0.11}}, {"relaxed_in": "r2SCAN", "place": "the first atomic layer of Si", "sort": "in place of Si", "height_over_the_boundary_A": -0.2, "neighbours": "4 Si at 2.60 to 3.09 Å and 4 Ti at 2.88 to 3.31 Å", "replaces_atom": 91, "counts_as_the_interface": true, "energy_eV": {"r2SCAN": 0.45}, "electron_barrier_shift_eV": {"r2SCAN": 0.13}}, {"relaxed_in": "r2SCAN", "place": "the interior of Ti₅Si₃", "sort": "in place of Ti", "height_over_the_boundary_A": 8.0, "neighbours": "5 Si at 2.69 to 3.09 Å and 10 Ti at 2.93 to 3.48 Å", "replaces_atom": 128, "counts_as_the_interface": false, "energy_eV": {"r2SCAN": 0.68}}, {"relaxed_in": "r2SCAN", "place": "the interior of Ti₅Si₃", "sort": "in place of Si", "height_over_the_boundary_A": 9.0, "neighbours": "9 Ti at 2.65 to 2.83 Å", "replaces_atom": 133, "counts_as_the_interface": false, "energy_eV": {"r2SCAN": 2.41}}, {"relaxed_in": "r2SCAN", "place": "the interior of Ti₅Si₃", "sort": "in place of Ti", "height_over_the_boundary_A": 9.0, "neighbours": "5 Si at 2.57 to 3.09 Å and 10 Ti at 2.96 to 3.31 Å", "replaces_atom": 129, "counts_as_the_interface": false, "energy_eV": {"r2SCAN": 0.7}}, {"relaxed_in": "r2SCAN", "place": "the interior of Ti₅Si₃", "sort": "in place of Si", "height_over_the_boundary_A": 9.3, "neighbours": "9 Ti at 2.62 to 2.93 Å and 1 Si at 2.88 Å", "replaces_atom": 130, "counts_as_the_interface": false, "energy_eV": {"r2SCAN": 2.37, "HSE06": 2.56}}], "change_in_an_electrons_potential_energy": {"about": "In r²SCAN, with the dopant on that lowest site: the median over the other atoms in slices of 4 Å, against the deep atoms of Si.", "height_over_the_boundary_A": [-29, -26, -22, -18, -14, -10, -6, -2, 2, 6, 10, 14, 17], "eV": [0.0, 0.0, 0.0, 0.0, 0.0, 0.0, -0.01, -0.24, -0.33, -0.34, -0.34, -0.34, -0.34]}, "structures": {"about": "Cartesian positions in Å, both relaxed in r²SCAN. The doped one has the lowest site at the interface, and began from PET-MAD's relaxed structure. Atoms count from 1.", "cell": [[-7.6993, 0.0, 0.0], [-3.8496, -7.6993, 0.0], [0.0, 0.0, 60.6858]], "boundary_z": 36.78, "held_atoms": [1, 2, 9, 10, 17, 18, 25, 26, 33, 34, 35, 36, 37, 38, 39, 40, 152, 154, 155, 156, 158, 159, 161, 163, 165, 166], "clean": ["Si -7.370 -7.690 7.873", "Si -7.718 -5.765 9.159", "Si -1.939 -1.915 10.518", "Si -5.753 -7.689 11.878", "Si -7.678 -3.839 13.238", "Si -7.681 -1.914 14.599", "Si -5.756 -5.763 15.960", "Si -5.756 -3.838 17.322", "Si -11.220 -7.690 7.873", "Si -3.869 -5.765 9.159", "Si -5.789 -1.915 10.518", "Si -9.603 -7.689 11.878", "Si -3.828 -3.839 13.238", "Si -3.831 -1.914 14.599", "Si -9.606 -5.763 15.961", "Si -9.606 -3.838 17.322", "Si -3.521 -3.840 7.874", "Si -3.868 -1.915 9.159", "Si -9.639 -5.764 10.518", "Si -9.603 -3.839 11.878", "Si -7.678 -7.688 13.239", "Si -7.681 -5.763 14.599", "Si -1.906 -1.913 15.960", "Si -5.756 -7.688 17.321", "Si -7.371 -3.841 7.873", "Si -7.718 -1.916 9.159", "Si -5.789 -5.764 10.518", "Si -5.753 -3.839 11.878", "Si -11.527 -7.688 13.239", "Si -3.831 -5.763 14.599", "Si -5.756 -1.914 15.960", "Si -9.606 -7.688 17.321", "H -5.897 -7.689 7.670", "H -7.937 -7.690 6.500", "H -9.746 -7.690 7.671", "H -4.087 -7.690 6.500", "H -4.086 -3.840 6.500", "H -2.047 -3.840 7.672", "H -7.940 -3.840 6.501", "H -5.898 -3.841 7.667", "Si -11.531 -7.687 18.682", "Si -3.832 -5.763 20.044", "Si -5.756 -1.911 21.406", "Si -9.607 -7.686 22.770", "Si -3.833 -3.837 24.127", "Si -3.832 -1.915 25.490", "Si -9.604 -5.758 26.847", "Si -9.605 -3.844 28.222", "Si -3.832 0.004 29.569", "Si -7.681 -7.687 18.682", "Si -7.682 -5.763 20.044", "Si -1.907 -1.912 21.405", "Si -5.757 -7.686 22.766", "Si -7.681 -3.836 24.124", "Si -7.684 -1.913 25.487", "Si -5.759 -5.756 26.855", "Si -5.761 -3.826 28.216", "Si -11.532 -7.679 29.554", "Si -7.681 -3.837 18.683", "Si -7.681 -1.912 20.044", "Si -5.757 -5.762 21.404", "Si -5.757 -3.837 22.764", "Si -11.534 -7.685 24.130", "Si -3.834 -5.759 25.492", "Si -5.760 -1.909 26.847", "Si -9.603 -7.681 28.204", "Si -3.837 -3.831 29.579", "Si -3.831 -3.837 18.683", "Si -3.832 -1.912 20.044", "Si -9.606 -5.763 21.406", "Si -9.607 -3.837 22.765", "Si -7.680 -7.686 24.131", "Si -7.680 -5.757 25.487", "Si -1.907 -1.920 26.852", "Si -5.761 -7.692 28.203", "Si -7.680 -3.838 29.588", "Si -7.665 -5.782 30.936", "Si -1.887 -1.881 32.311", "Si -5.769 -7.688 33.749", "Si -7.726 -3.942 35.062", "Si -5.734 -5.123 37.230", "Si -3.861 -5.765 30.925", "Si -5.767 -1.954 32.287", "Si -9.619 -7.684 33.563", "Si -3.773 -3.798 34.903", "Si -3.862 -1.908 36.315", "Si -3.823 -1.909 30.950", "Si -9.620 -5.745 32.238", "Si -9.561 -3.831 33.591", "Si -7.807 -7.612 35.041", "Si -7.991 -5.769 36.622", "Si -1.600 -2.732 38.166", "Si -7.683 -1.887 30.923", "Si -5.757 -5.772 32.342", "Si -5.783 -3.856 33.695", "Si -11.439 -7.677 35.043", "Si -3.586 -5.655 36.329", "Si -5.710 -2.749 37.580", "Ti -5.923 -0.002 37.319", "Ti -9.838 -5.204 38.620", "Si -4.280 -6.632 38.507", "Ti -6.950 -1.699 39.650", "Ti -6.977 -6.441 39.065", "Ti -3.228 -0.216 41.401", "Ti -7.066 -3.207 42.007", "Ti -2.264 -3.077 40.800", "Ti -5.111 -4.234 39.651", "Ti -6.117 -0.516 42.637", "Ti -3.976 -6.638 40.978", "Ti -8.840 -5.607 41.675", "Ti -3.879 -1.599 38.871", "Si -0.881 -1.214 42.049", "Si -7.761 -4.123 39.729", "Si -4.737 -2.297 41.264", "Si -1.609 -0.748 39.568", "Si -6.208 -5.552 41.608", "Si -9.262 -7.418 39.976", "Ti -3.197 -1.780 43.369", "Ti -4.127 -4.504 42.767", "Si -9.357 -3.813 43.352", "Ti -1.945 -0.217 36.853", "Si -7.708 -2.027 36.468", "Ti -7.048 -4.778 44.050", "Ti -3.245 -3.266 45.381", "Ti -7.099 -6.269 46.092", "Ti -10.037 -6.040 44.738", "Ti -5.265 -7.104 43.707", "Ti -7.967 -1.995 44.687", "Ti -5.052 -0.915 45.738", "Si -8.615 -4.232 46.104", "Si -7.943 -7.121 43.739", "Si -4.775 -5.297 45.359", "Si -2.352 -0.915 45.738", "Si -5.540 -2.733 44.109", "Ti -6.177 -3.502 46.712", "Ti -3.204 -0.066 48.112", "Ti -3.201 -4.760 47.406", "Ti -3.249 -6.252 49.436", "Ti -3.257 -1.567 50.138", "Ti -6.177 -1.327 48.790", "Ti -1.412 -2.411 47.751", "Ti -6.168 -6.483 50.765", "Ti -7.968 -5.000 48.722", "Ti -5.061 -3.911 49.795", "Ti -4.130 -7.517 46.783", "Si -8.611 -7.218 50.159", "Si -4.097 -2.416 47.760", "Si -0.926 -0.597 49.405", "Si -9.385 -6.795 47.373", "Si -2.343 -3.908 49.772", "Si -5.530 -5.725 48.144", "Ti -3.197 -3.067 52.125", "Ti -7.042 -0.075 51.419", "Ti -7.083 -1.555 53.446", "Ti -3.233 -4.564 54.147", "Ti -6.163 -4.317 52.818", "Ti -9.083 -5.424 51.832", "Ti -4.117 -0.304 52.753", "Ti -5.032 -6.909 53.796", "Ti -7.941 -2.830 50.830", "Si -4.757 -2.530 54.186", "Si -4.082 -5.433 51.849", "Si -8.607 -3.589 53.407", "Si -5.518 -2.109 51.457", "Si -10.039 -6.909 53.796", "Si -1.673 -1.033 52.164"], "doped": ["Si -7.370 -7.690 7.705", "Si -7.718 -5.765 8.991", "Si -1.940 -1.913 10.352", "Si -5.758 -7.686 11.712", "Si -7.684 -3.835 13.074", "Si -7.690 -1.909 14.436", "Si -5.766 -5.757 15.798", "Si -5.770 -3.831 17.160", "Si -11.220 -7.690 7.705", "Si -3.869 -5.765 8.991", "Si -5.790 -1.913 10.351", "Si -9.608 -7.686 11.712", "Si -3.834 -3.835 13.074", "Si -3.840 -1.909 14.436", "Si -9.616 -5.757 15.798", "Si -9.619 -3.831 17.159", "Si -3.521 -3.840 7.706", "Si -3.868 -1.915 8.991", "Si -9.640 -5.762 10.351", "Si -9.608 -3.837 11.712", "Si -7.684 -7.684 13.074", "Si -7.690 -5.759 14.436", "Si -1.917 -1.907 15.798", "Si -5.770 -7.681 17.161", "Si -7.371 -3.841 7.705", "Si -7.718 -1.916 8.991", "Si -5.790 -5.762 10.352", "Si -5.758 -3.837 11.712", "Si -11.534 -7.684 13.074", "Si -3.840 -5.759 14.436", "Si -5.766 -1.907 15.798", "Si -9.619 -7.681 17.161", "H -5.897 -7.689 7.502", "H -7.937 -7.690 6.333", "H -9.746 -7.690 7.503", "H -4.087 -7.690 6.332", "H -4.086 -3.840 6.332", "H -2.047 -3.840 7.505", "H -7.940 -3.840 6.333", "H -5.898 -3.841 7.499", "Si -11.545 -7.679 18.524", "Si -3.850 -5.752 19.885", "Si -5.775 -1.904 21.247", "Si -9.629 -7.675 22.604", "Si -3.856 -3.825 23.978", "Si -3.862 -1.894 25.334", "Si -9.631 -5.748 26.702", "Si -9.637 -3.810 28.048", "Si -3.858 0.020 29.447", "Si -7.696 -7.679 18.524", "Si -7.699 -5.752 19.884", "Si -1.926 -1.903 21.249", "Si -5.779 -7.675 22.608", "Si -7.704 -3.824 23.975", "Si -7.706 -1.893 25.332", "Si -5.786 -5.758 26.694", "Si -5.792 -3.829 28.043", "Si -11.564 -7.665 29.433", "Si -7.696 -3.829 18.522", "Si -7.699 -1.905 19.885", "Si -5.776 -5.751 21.247", "Si -5.778 -3.827 22.612", "Si -11.553 -7.673 23.968", "Si -3.856 -5.754 25.337", "Si -5.786 -1.891 26.701", "Si -9.632 -7.667 28.076", "Si -3.870 -3.816 29.399", "Si -3.846 -3.829 18.522", "Si -3.849 -1.904 19.885", "Si -9.625 -5.749 21.247", "Si -9.629 -3.826 22.614", "Si -7.707 -7.674 23.968", "Si -7.709 -5.752 25.333", "Si -1.935 -1.891 26.689", "Si -5.789 -7.677 28.069", "Si -7.713 -3.818 29.405", "Si -7.712 -5.732 30.781", "Si -1.924 -1.979 32.118", "In -5.820 -7.663 33.685", "Si -7.752 -3.919 34.966", "Si -5.743 -5.139 37.205", "Si -3.884 -5.722 30.775", "Si -5.798 -1.923 32.178", "Si -9.650 -7.663 33.453", "Si -3.798 -3.783 34.826", "Si -3.893 -1.911 36.289", "Si -3.867 -1.924 30.799", "Si -9.654 -5.740 32.122", "Si -9.594 -3.846 33.485", "Si -8.032 -7.568 35.162", "Si -8.068 -5.650 36.653", "Si -1.572 -2.736 38.148", "Si -7.704 -1.901 30.778", "Si -5.797 -5.636 32.141", "Si -5.806 -3.810 33.588", "Si -11.317 -7.654 35.125", "Si -3.531 -5.588 36.346", "Si -5.715 -2.767 37.591", "Ti -5.868 -0.005 37.288", "Ti -9.848 -5.191 38.659", "Si -4.276 -6.632 38.478", "Ti -6.942 -1.713 39.674", "Ti -6.978 -6.445 39.045", "Ti -3.216 -0.226 41.392", "Ti -7.054 -3.216 42.009", "Ti -2.250 -3.082 40.791", "Ti -5.096 -4.248 39.641", "Ti -6.106 -0.526 42.629", "Ti -3.978 -6.653 40.960", "Ti -8.827 -5.618 41.674", "Ti -3.864 -1.619 38.857", "Si -0.867 -1.222 42.042", "Si -7.742 -4.135 39.739", "Si -4.725 -2.307 41.255", "Si -1.599 -0.752 39.546", "Si -6.201 -5.559 41.594", "Si -9.254 -7.434 39.977", "Ti -3.187 -1.789 43.360", "Ti -4.118 -4.514 42.757", "Si -9.349 -3.822 43.347", "Ti -1.926 -0.258 36.819", "Si -7.669 -2.036 36.432", "Ti -7.039 -4.788 44.046", "Ti -3.237 -3.273 45.377", "Ti -7.092 -6.276 46.088", "Ti -10.027 -6.047 44.734", "Ti -5.255 -7.111 43.698", "Ti -7.958 -2.002 44.684", "Ti -5.044 -0.922 45.734", "Si -8.607 -4.238 46.101", "Si -7.934 -7.133 43.734", "Si -4.767 -5.304 45.352", "Si -2.346 -0.921 45.732", "Si -5.530 -2.743 44.107", "Ti -6.169 -3.510 46.708", "Ti -3.199 -0.071 48.109", "Ti -3.196 -4.766 47.402", "Ti -3.245 -6.256 49.434", "Ti -3.254 -1.570 50.136", "Ti -6.173 -1.332 48.788", "Ti -1.406 -2.416 47.748", "Ti -6.165 -6.486 50.763", "Ti -7.964 -5.004 48.721", "Ti -5.059 -3.913 49.793", "Ti -4.125 -7.523 46.780", "Si -8.608 -7.222 50.158", "Si -4.092 -2.422 47.756", "Si -0.922 -0.600 49.402", "Si -9.380 -6.801 47.369", "Si -2.340 -3.911 49.771", "Si -5.526 -5.730 48.143", "Ti -3.197 -3.067 52.125", "Ti -7.041 -0.076 51.418", "Ti -7.083 -1.555 53.446", "Ti -3.233 -4.564 54.147", "Ti -6.163 -4.317 52.818", "Ti -9.081 -5.426 51.831", "Ti -4.117 -0.304 52.753", "Ti -5.032 -6.909 53.796", "Ti -7.940 -2.831 50.830", "Si -4.757 -2.530 54.186", "Si -4.081 -5.434 51.848", "Si -8.607 -3.589 53.407", "Si -5.516 -2.110 51.455", "Si -10.039 -6.909 53.796", "Si -1.673 -1.033 52.164"]}, "notes_on_the_results": {"warnings": ["In r²SCAN the fit leaves Ti₅Si₃ under a mean pressure of 4.1 GPa, which can move a misfitting dopant's energy there by tenths of an eV from a relaxed film's.", "Inside Ti₅Si₃, r²SCAN puts In 1.69 eV lower in place of Ti, so the main value from there isn't counted from its lowest site.", "With spin, a site in the interior of Si kept a moment, but the metal turned magnetic too. It is given without spin, and so lies somewhat too high."]}, "run_times": ["r²SCAN relaxation in our DFT code, 32 runs (166 atoms): 248 to 658 s each on 16 vCPUs (AMD EPYC).", "search of the dopant's sites with the learned potential PET-MAD (166 atoms): 596 s on 16 vCPUs (Intel Xeon).", "r²SCAN single point in our DFT code, 23 runs (2 to 166 atoms): 3 to 832 s each on 16 vCPUs (AMD EPYC).", "r²SCAN single point in our DFT code (166 atoms): 9,929 s on 16 vCPUs (AMD EPYC).", "HSE06 single point in our DFT code, 4 runs (166 atoms): 405 to 748 s each on 60 vCPUs (AMD EPYC, Intel Xeon).", "HSE06 single point in our DFT code, 4 runs (166 atoms): 439 to 504 s each on 32 vCPUs (AMD EPYC).", "r²SCAN relaxation in our DFT code, 4 runs (498 atoms): 756 to 948 s each on 32 vCPUs (AMD EPYC).", "r²SCAN single point in our DFT code, 4 runs (498 atoms): 583 to 675 s each on 60 vCPUs (AMD EPYC, Intel Xeon).", "r²SCAN band edges of a bulk crystal in our DFT code, 2 runs (2 atoms): 5 s each on 16 vCPUs (AMD EPYC).", "HSE06 band edges of a bulk crystal in our DFT code (2 atoms): 7 s on 16 vCPUs (AMD EPYC)."]}